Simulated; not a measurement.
{"material": "amorphous SiO₂/largely crystalline HfO₂ with an oxide layer of 50% La and 50% Nb", "family": "dipole layers between amorphous silica and largely crystalline hafnia", "design": {"dopant": "La", "codopant": "Nb", "share": 50}, "added_cations_1e14_per_cm2": {"La": 3.63, "Nb": 3.63}, "method": "Learned potentials made this structure. NEP89 quenched the two films, and PET-MAD relaxed them, and then, with every mass set to 25 u, melted the middle of the stack at 5000 K, held it at 3200 K for 4.5 ps, cooled it to 1400 K in 9 ps and then to 100 K, and relaxed it. r²SCAN at 500 eV (PAW, Γ point, dipole correction) then relaxed it for up to 12 steps, towards 0.12 eV/Å. Atoms tagged 0 stayed where the potentials put them, and those tagged 2 moved as one body. The undoped stacks' and crystalline oxides' values were calculated beforehand in the DFT code, with the same PAW files. A threshold shift is the vacuum step of a blank, which is the same stack with a layer of HfO₂, less this stack's.", "check_against_measurements": "This method missed its check: for six elements, differences between mean shifts were 0.32 V off, where 0.25 was allowed and predicting no change gives 0.44. That supports a large change's direction, and not its size. The other quantities are unchecked. No measured shift was compared for Nb.", "limits": "There is no silicon channel, gate metal or fixed charge, and the layer was put at the interface by hand. The potentials have no explicit long-range electrostatics. PET-MAD's energies favour large dipoles more than r²SCAN's do, so it probably exaggerates differences between layers. The slab's free faces can set its gap. The melt's height is fixed by an assumed volume for each oxide, which the added thickness mostly repeats.", "note": "This is one small glass. Its step scatters from glass to glass by 0.6 to 1.2 V, depending on the layer, so only the mean of many is a prediction. A state's shares are as the DFT code divides it among the atoms, and another division would give other shares.", "zero_of_the_shifts": "The blank only adds HfO₂ to HfO₂, which should shift nothing, yet its vacuum step lies 0.26 ± 0.05 V from that of the stack with no layer, for an unknown cause. So the zero of these shifts is unsure by about that much, and those from the blank were mostly more negative than the measured ones.", "threshold_shift_of_all_cells_V": {"mean": -0.347, "standard_error": 0.067, "cells": 127, "mean_from_the_stack_with_no_layer": -0.077}, "r2SCAN": {"vacuum_step_hafnia_less_silica_eV": 0.555, "slab_gap_eV": 3.317, "highest_filled_state_shares": {"Si": 0.0, "O": 0.95, "Hf": 0.05, "La": 0.0, "Nb": 0.0}, "lowest_empty_state_shares": {"Si": 0.38, "O": 0.6, "Hf": 0.0, "La": 0.01, "Nb": 0.01}, "threshold_shift_V": -2.171, "largest_force_left_eV_per_angstrom": 0.103, "dopants": {"La": {"effective_coordination_number": 5.26, "oxygen_bond_angstrom": 2.416, "share_of_its_oxygens_on_Si": 0.06, "share_of_its_oxygens_on_Hf": 0.41}, "Nb": {"effective_coordination_number": 4.16, "oxygen_bond_angstrom": 1.89, "share_of_its_oxygens_on_Si": 0.12, "share_of_its_oxygens_on_Hf": 0.35}}, "Si_O_Si_bridges": 46, "oxygens_on_one_Si": 3, "O_O_bonds": 0}, "structure_from_the_learned_potentials": {"cell_angstrom": [10.5, 10.5, 30.0], "elements": "Si O Si O O O O O O Si O O O O Si Si O Si O Si O O O O Si O Si Si O O Si O O Si Si Si O O O Si O Si O O O Si Si Si Si O O O O O O O O O O O Si Si O O Si O O Si O O O O Hf O O O O O O O O O O O Hf Hf Hf O Hf O O O O O Hf Hf O O Hf O Hf O O O Hf O O O O Hf Hf O O Hf O O O O Hf Hf O O Hf Hf O O Hf O O Hf O O O Hf Hf O O O Hf O Hf O Hf O O O O La O Nb O O O O La O O O O Nb O La Nb O Nb O La O", "tags": "111010101100101011100001100001100000100110101101111001101110001000011100111121222112111212221112212122221211222122212111211211122111122112212222111111111111111111111111", "positions_angstrom": [[4.918, 9.662, 11.626], [10.416, 1.004, 10.438], [2.292, 8.72, 11.625], [9.895, 1.526, 6.322], [4.206, 1.523, 16.949], [2.95, 8.216, 5.6], [3.72, 8.855, 12.404], [3.954, 6.67, 9.024], [7.478, 2.447, 12.719], [0.071, 0.478, 11.973], [7.539, 0.433, 5.553], [5.524, 9.154, 5.525], [9.38, 4.002, 15.13], [8.316, 4.594, 7.965], [7.859, 9.494, 11.618], [4.426, 3.384, 8.848], [3.177, 2.341, 12.794], [7.207, 4.633, 9.095], [2.151, 2.265, 10.492], [0.412, 2.685, 6.865], [1.203, 8.597, 7.511], [1.874, 0.763, 8.489], [1.94, 2.366, 6.448], [7.333, 6.077, 9.858], [8.167, 6.361, 11.227], [10.326, 4.081, 6.3], [7.068, 9.426, 5.995], [8.041, 10.284, 8.594], [0.317, 2.795, 8.494], [5.228, 8.759, 10.286], [1.831, 2.334, 13.734], [9.375, 7.399, 7.545], [2.1, 6.208, 7.094], [9.219, 7.242, 5.928], [4.06, 9.236, 6.254], [2.875, 1.327, 7.299], [0.505, 1.697, 12.94], [3.12, 4.274, 8.519], [8.546, 5.795, 5.603], [7.505, 3.696, 11.853], [6.409, 9.83, 12.34], [1.636, 7.568, 6.321], [8.008, 7.882, 11.704], [5.764, 4.244, 8.494], [7.569, 3.534, 10.272], [3.558, 2.046, 11.27], [8.265, 1.59, 6.43], [4.055, 8.286, 9.259], [0.551, 6.771, 10.632], [4.564, 3.056, 10.457], [7.711, 10.085, 10.135], [0.289, 7.352, 5.395], [3.415, 0.221, 6.255], [9.743, 5.963, 11.147], [2.684, 8.767, 10.028], [9.588, 9.929, 8.259], [7.581, 5.233, 12.299], [4.314, 0.606, 11.205], [9.138, 10.218, 12.335], [7.849, 1.303, 8.009], [10.303, 8.498, 8.308], [2.657, 5.803, 8.569], [1.435, 5.886, 9.632], [7.112, 9.356, 7.627], [8.732, 4.411, 6.421], [4.313, 8.902, 7.805], [8.168, 8.371, 5.393], [1.02, 1.716, 9.484], [1.48, 7.32, 11.85], [10.439, 8.069, 9.86], [4.19, 2.051, 7.945], [7.878, 3.098, 5.929], [4.073, 10.033, 19.048], [4.294, 4.489, 17.177], [0.715, 8.436, 20.697], [7.653, 3.176, 20.685], [0.699, 4.223, 24.606], [0.447, 10.386, 17.19], [4.2, 4.223, 24.606], [0.7, 9.472, 24.606], [9.452, 1.814, 22.596], [4.26, 3.174, 20.729], [9.259, 0.757, 18.961], [7.7, 9.471, 24.605], [7.746, 9.849, 19.368], [4.176, 4.606, 19.237], [5.988, 7.281, 20.473], [4.201, 9.472, 24.606], [2.434, 7.316, 20.413], [5.951, 9.789, 22.786], [5.948, 1.816, 22.597], [9.451, 9.788, 22.785], [2.468, 6.008, 18.838], [7.709, 8.462, 20.825], [0.691, 4.589, 19.215], [2.449, 8.321, 24.177], [4.197, 7.031, 24.544], [5.886, 5.93, 19.001], [9.451, 3.072, 24.178], [2.446, 3.489, 19.065], [4.201, 5.656, 23.076], [7.702, 4.222, 24.607], [7.703, 7.03, 24.546], [4.202, 1.782, 24.553], [9.502, 7.312, 20.464], [2.45, 4.541, 22.788], [4.171, 0.676, 20.923], [9.402, 3.398, 18.844], [9.451, 4.536, 22.784], [5.951, 3.071, 24.179], [9.451, 8.321, 24.177], [7.698, 0.654, 20.981], [0.7, 7.03, 24.55], [4.202, 0.41, 23.08], [2.444, 7.067, 22.592], [4.168, 5.963, 20.921], [0.701, 1.781, 24.552], [4.139, 9.438, 17.105], [7.725, 4.66, 19.187], [0.664, 9.934, 19.16], [2.452, 1.819, 22.598], [5.962, 0.426, 19.073], [9.392, 2.08, 20.511], [2.45, 3.073, 24.181], [0.626, 0.674, 20.889], [0.784, 5.91, 20.892], [2.446, 2.074, 20.51], [5.952, 4.539, 22.788], [5.951, 7.065, 22.594], [5.934, 1.987, 20.466], [7.687, 5.908, 20.886], [0.623, 3.198, 20.711], [0.781, 4.1, 17.104], [7.702, 0.406, 23.079], [0.7, 5.658, 23.076], [9.436, 8.705, 18.89], [7.515, 5.25, 17.198], [7.7, 1.78, 24.548], [0.702, 0.409, 23.079], [4.661, 0.034, 14.473], [7.703, 5.656, 23.077], [9.454, 7.064, 22.594], [5.95, 8.322, 24.176], [2.452, 9.793, 22.789], [8.033, 7.937, 16.095], [0.728, 6.629, 15.592], [5.444, 2.977, 14.911], [10.146, 8.975, 15.687], [4.299, 8.456, 20.316], [0.453, 4.778, 15.439], [2.058, 1.432, 15.038], [5.244, 6.986, 16.139], [1.562, 3.88, 14.127], [2.238, 9.086, 15.34], [3.031, 7.291, 16.724], [2.284, 8.628, 18.749], [2.414, 0.686, 19.031], [6.548, 8.312, 18.564], [9.497, 5.902, 19.034], [6.802, 6.993, 17.065], [8.932, 0.37, 15.235], [6.853, 1.066, 14.552], [5.367, 2.966, 16.71], [7.164, 2.078, 16.686], [3.366, 0.066, 15.7], [1.287, 9.904, 12.056], [9.561, 1.96, 16.796], [5.944, 3.345, 18.832]]}, "structure_after_r2SCAN": {"cell_angstrom": [10.5, 10.5, 30.0], "elements": "Si O Si O O O O O O Si O O O O Si Si O Si O Si O O O O Si O Si Si O O Si O O Si Si Si O O O Si O Si O O O Si Si Si Si O O O O O O O O O O O Si Si O O Si O O Si O O O O Hf O O O O O O O O O O O Hf Hf Hf O Hf O O O O O Hf Hf O O Hf O Hf O O O Hf O O O O Hf Hf O O Hf O O O O Hf Hf O O Hf Hf O O Hf O O Hf O O O Hf Hf O O O Hf O Hf O Hf O O O O La O Nb O O O O La O O O O Nb O La Nb O Nb O La O", "tags": "111010101100101011100001100001100000100110101101111001101110001000011100111121222112111212221112212122221211222122212111211211122111122112212222111111111111111111111111", "positions_angstrom": [[4.897, 9.674, 11.643], [10.393, 0.982, 10.407], [2.277, 8.717, 11.61], [9.895, 1.526, 6.322], [4.067, 1.584, 16.802], [2.95, 8.216, 5.6], [3.705, 8.825, 12.377], [3.954, 6.67, 9.024], [7.42, 2.381, 12.703], [0.046, 0.464, 11.953], [7.539, 0.433, 5.553], [5.524, 9.154, 5.525], [9.182, 3.943, 15.079], [8.316, 4.594, 7.965], [7.831, 9.487, 11.623], [4.426, 3.384, 8.848], [3.101, 2.373, 12.81], [7.212, 4.62, 9.114], [2.13, 2.267, 10.486], [0.412, 2.685, 6.865], [1.203, 8.597, 7.511], [1.874, 0.763, 8.489], [1.94, 2.366, 6.448], [7.329, 6.071, 9.86], [8.152, 6.344, 11.244], [10.326, 4.081, 6.3], [7.068, 9.426, 5.995], [8.041, 10.284, 8.594], [0.317, 2.795, 8.494], [5.209, 8.791, 10.28], [1.745, 2.314, 13.759], [9.375, 7.399, 7.545], [2.1, 6.208, 7.094], [9.219, 7.242, 5.928], [4.06, 9.236, 6.254], [2.875, 1.327, 7.299], [0.451, 1.703, 12.89], [3.12, 4.274, 8.519], [8.546, 5.795, 5.603], [7.495, 3.658, 11.885], [6.386, 9.83, 12.339], [1.636, 7.568, 6.321], [7.979, 7.868, 11.709], [5.764, 4.244, 8.494], [7.57, 3.532, 10.291], [3.518, 2.06, 11.299], [8.265, 1.59, 6.43], [4.048, 8.288, 9.266], [0.538, 6.766, 10.628], [4.527, 3.053, 10.456], [7.697, 10.064, 10.125], [0.289, 7.352, 5.395], [3.415, 0.221, 6.255], [9.733, 5.958, 11.143], [2.664, 8.755, 10.005], [9.588, 9.929, 8.259], [7.579, 5.204, 12.302], [4.281, 0.62, 11.239], [9.137, 10.18, 12.303], [7.849, 1.303, 8.009], [10.303, 8.498, 8.308], [2.657, 5.803, 8.569], [1.425, 5.887, 9.618], [7.112, 9.356, 7.627], [8.732, 4.411, 6.421], [4.313, 8.902, 7.805], [8.168, 8.371, 5.393], [1.006, 1.707, 9.488], [1.465, 7.32, 11.84], [10.432, 8.062, 9.848], [4.19, 2.051, 7.945], [7.878, 3.098, 5.929], [3.703, 9.908, 19.236], [3.97, 4.474, 17.284], [0.356, 8.307, 20.807], [7.281, 3.047, 20.801], [0.323, 4.089, 24.726], [0.098, 10.248, 17.319], [3.824, 4.089, 24.726], [0.324, 9.338, 24.727], [9.076, 1.68, 22.717], [3.89, 3.042, 20.836], [8.908, 0.632, 19.082], [7.324, 9.337, 24.726], [7.381, 9.72, 19.493], [3.802, 4.487, 19.35], [5.642, 7.154, 20.608], [3.825, 9.338, 24.726], [2.076, 7.181, 20.546], [5.575, 9.655, 22.907], [5.572, 1.682, 22.717], [9.075, 9.655, 22.906], [2.098, 5.91, 18.943], [7.344, 8.342, 20.956], [0.318, 4.474, 19.331], [2.073, 8.187, 24.297], [3.821, 6.898, 24.664], [5.534, 5.823, 19.116], [9.075, 2.938, 24.299], [2.073, 3.387, 19.184], [3.825, 5.523, 23.196], [7.326, 4.088, 24.727], [7.327, 6.896, 24.667], [3.826, 1.648, 24.673], [9.129, 7.179, 20.578], [2.074, 4.407, 22.908], [3.796, 0.547, 21.047], [9.047, 3.275, 18.973], [9.075, 4.402, 22.904], [5.575, 2.938, 24.3], [9.075, 8.187, 24.298], [7.336, 0.528, 21.095], [0.324, 6.896, 24.671], [3.826, 0.276, 23.201], [2.068, 6.933, 22.713], [3.793, 5.818, 21.03], [0.325, 1.647, 24.672], [3.858, 9.452, 17.255], [7.354, 4.501, 19.315], [0.31, 9.815, 19.305], [2.076, 1.685, 22.718], [5.596, 0.299, 19.199], [9.029, 1.95, 20.639], [2.074, 2.94, 24.301], [0.266, 0.551, 21.005], [0.396, 5.786, 20.988], [2.076, 1.968, 20.635], [5.576, 4.405, 22.908], [5.575, 6.931, 22.715], [5.564, 1.857, 20.586], [7.32, 5.776, 20.999], [0.254, 3.082, 20.828], [0.421, 3.963, 17.201], [7.326, 0.273, 23.199], [0.324, 5.525, 23.197], [9.083, 8.589, 19.027], [6.966, 4.953, 17.28], [7.324, 1.646, 24.669], [0.326, 0.275, 23.2], [4.523, -0.087, 14.511], [7.327, 5.522, 23.197], [9.078, 6.93, 22.715], [5.574, 8.188, 24.296], [2.076, 9.659, 22.909], [7.777, 7.656, 16.296], [0.505, 6.517, 15.701], [5.413, 3.186, 14.97], [9.806, 8.827, 15.835], [3.947, 8.313, 20.466], [0.244, 4.661, 15.512], [1.932, 1.352, 15.012], [4.941, 6.972, 16.218], [1.426, 3.832, 14.201], [2.022, 9.065, 15.431], [2.728, 7.266, 16.863], [1.97, 8.537, 18.892], [2.066, 0.603, 19.134], [6.215, 8.168, 18.678], [9.087, 5.791, 19.109], [6.44, 6.801, 17.21], [8.646, 0.242, 15.301], [6.628, 1.129, 14.655], [5.203, 3.085, 16.765], [6.956, 2.033, 16.774], [3.223, 0.014, 15.75], [1.288, 9.919, 12.0], [9.294, 1.834, 16.935], [5.573, 3.213, 18.952]]}, "run_times": ["melt and quench of 2 cells with the learned potential PET-MAD, 64 runs (168 atoms): 2,417 to 5,120 s each on 4 vCPUs (AMD EPYC, Intel Xeon).", "r²SCAN relaxation, 127 runs (168 atoms): 125 to 1,059 s each on 16 vCPUs (AMD EPYC, Intel Xeon).", "HSE06 single point, 4 runs (168 atoms): 414 to 1,059 s each on 16 vCPUs (AMD EPYC, Intel Xeon)."]}